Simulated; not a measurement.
{"reaction": "[Cd(H₂O)₇]²⁺ + C₂H₄O₇P₂⁴⁻ ⇌ [Cd(C₂H₄O₇P₂)(H₂O)₄]²⁻ + 3 H₂O", "what": "Binding of C₂H₄O₇P₂⁴⁻, to give Cd(II) with 1 × 1-hydroxyethane-1,1-diphosphonate, at a net charge of −2", "ligand": {"name": "1-hydroxyethane-1,1-diphosphonate", "as_a_neutral_molecule": "C₂H₈O₇P₂", "SMILES_without_its_movable_protons,_and_with_its_donors_numbered": "[O-:1]P([O-:2])(=[O:3])C(C)([O-:7])P([O-:4])([O-:5])=[O:6]"}, "about": "An equilibrium in water at 25 °C and infinite dilution, of the sort that decides what wet etches, cleans and polishes dissolve and keep in solution. A complex here has one central atom, and is given in its lowest form found, with whatever number of bound waters that has. Ions and ligands are crossed to fill series, so many of these species would really precipitate, polymerise or react further, or form too slowly to be seen, and none of that is considered.", "series": ["Binding of C₂H₄O₇P₂⁴⁻, to give M(II) with 1 × 1-hydroxyethane-1,1-diphosphonate, at a net charge of −2", "Binding of L, with a charge of −4, to give Cd(II) with 1 × L, at a net charge of −2", "Binding of C₂H₄O₇P₂⁴⁻, to give Cd(II) with n × 1-hydroxyethane-1,1-diphosphonate, at a net charge of +2 − 4n"], "method": {"solvent": "There are two models of the water, both inside a continuum. The fuller one gives each solute 12 explicit outer waters, beyond any that are bound to its centre. The other has no outer waters. The continuum has no hydrogen bonds, and hydrates small or highly charged ions too weakly, so without outer waters a reaction that neutralises charge is often too favourable by many powers of ten.", "structures": "The learned potential OrbMol-v2, with a cheap continuum and corrections from DFT, searched the number of bound waters, the donors, the protons' places, the shape and the conformation. The lowest forms were then relaxed in B3LYP-D4 by PySCF, in C-PCM water with SMD's radii, with def2-SVP on H to F, def2-TZVP on heavier atoms (less the main groups' f functions), and diffuse functions on N, chalcogens and halogens. They were ranked by their free energy in ωB97M-V, the main method, less 8 kJ/mol for each bound water, which is our estimate of its gain from outer waters. The lowest was given outer waters, as were any close second and any likely form with one or two more bound waters, which may last only among outer ones. The lowest of those was then taken, by that method and the potential's vibrations, or by DFT's own where those were in doubt. It's used in every method. The model with no outer waters uses the form from which that cluster was begun, which needn't be its own lowest. Except under its clusters, a species is described below as it is with no outer waters.", "outer_waters": "The learned potential searched about 250 arrangements of the outer waters on that form, and B3LYP-D4 relaxed the whole of the likeliest cluster in which the solute keeps its protons and ligands. Its vibrations are from one-sided differences of DFT's forces, less the potential's estimate of their anharmonic error. A solute X has the chemical potential of X(H₂O)₁₂, less that of (H₂O)₁₂ at a twelfth of the liquid's concentration. One minimum so stands for the liquid's many arrangements. Bound waters may come off as it relaxes, which leaves more than 12 outer ones, and those further ones are subtracted at water's own chemical potential. The solute's conformation isn't searched again among the waters, so it may keep an inner hydrogen bond that they would really open. A free ligand, or an ion with only water's ligands, usually has the mean of two or three independent searches. Any CCSD(T) value with outer waters is ωB97M-V's, plus what CCSD(T) changes in the reaction without them, in which each proton is for this counted as H₃O⁺ less H₂O. There is none if a species has another form among the waters.", "free_energies": "All methods share the terms for nuclear motion: a rigid rotor with B3LYP-D4's unscaled harmonic vibrations, from differences of its forces, with Grimme's free-rotor entropy for modes under about 100 cm⁻¹. Small imaginary wavenumbers, which waters' nearly free turns often give, count as real. The terms include the spin's multiplicity and the symmetry number, which for a complex and its clusters is that of its donors on the nearest ideal polyhedron, halved if it's chiral and its ligand isn't. A linear complex has the whole molecule's, if that is larger. Other forms, conformers and orbital degeneracy aren't counted. Solutes are at 1 mol/L, and water is the pure liquid.", "energies": "Final energies are single points by PySCF, in the def2-TZVPD basis with density fitting, in SMD's continuum of water at 25 °C, with SMD18's radii for Br and I and at least 2 Å for each metal. Elements past Kr have def2's scalar-relativistic core potentials, and there is no other relativity, no spin–orbit coupling and no counterpoise correction. The second continuum is C-PCM, with 1.2 times the van der Waals radii (1.32 Å for H, and at least 2.4 Å for metals) and no surface tensions. The values in a vacuum are on the same structures. There most ions with two or more negative charges don't bind their last electrons, which only the basis holds in.", "water": "With outer waters, a water molecule's chemical potential is the step from (H₂O)₁₂ to (H₂O)₁₃, by the means of about 16 searches of each. Without them, it's that of one molecule in the continuum, at 55.34 mol/L.", "properties": "Charges, spins and Wiberg's bond orders are of ωB97M-V's orbitals in SMD, in intrinsic atomic orbitals that are built on the free atoms' Hartree–Fock orbitals. The frontier levels are that calculation's too, where the lowest empty one is often a diffuse state, and the dipole is about the centre of mass.", "tests": "Of 464 species that were searched again with twice the starts, 13 came out over 14 kJ/mol lower with outer waters, which is 2.5 powers of ten in a constant, and 13 as much higher. The largest fall was 25 kJ/mol. Of 925 searches of outer waters on ions that had several, 1 ended over 25 kJ/mol above their middle one, or the lower of two. Such a stray is left out, but wouldn't be noticed in a complex with a ligand, which nearly always has only one. In 189 reactions with no outer waters, ωB97M-V/def2-QZVPPD was 2.9 kJ/mol from the main method on average (4.2% of their free energies' mean size). In 189 reactions with no outer waters, ωB97M-V by Psi4 was 0.9 kJ/mol from the main method on average (1.3% of their free energies' mean size).", "runs": "The runs below include those on rival forms, whose warnings needn't apply to the forms that are used."}, "results": [{"model": "with 12 outer waters", "equation": "[Cd(H₂O)₇]²⁺ + C₂H₄O₇P₂⁴⁻ ⇌ [Cd(C₂H₄O₇P₂)(H₂O)₄]²⁻ + 3 H₂O", "known_error": "Against 553 binding constants that were measured, or follow from measured constants, ωB97M-V's values with 12 outer waters were 2.5 powers of ten off on average (50% of their mean size), with a mean error of +1.8. The other methods' average misses were: PBE0-D3(BJ) 3.3, r²SCAN-D4 2.9, CCSD(T) 2.5 (on 131). Between like-charged cases that differ only in the ion or the ligand, the 2741 changes were off by 67% of their measured mean size, and 92% of the 1754 of a power of ten or more had the right sign. Within one oxidation state, the 2708 changes were off by 67% of their measured mean size, and 92% of the 1736 of a power of ten or more had the right sign. The check of ωB97M-V, whose marks were 2 powers of ten, 50% and 85%, was missed. For the 172 with a ligand that we class, like this one, as binding by two donors, the mean error was +2.3, with a standard deviation of 1.8. For the 20 with this case's charges, the mean error was +9.3, with a standard deviation of 4.6. For the 25 with this ion, the mean error was +1.1, with a standard deviation of 2.6. For the 5 with this ligand, the mean error was +2.5, with a standard deviation of 1.8.", "scatter": "Independent searches of one solute's outer waters scatter by about 6 kJ/mol, which here is a standard deviation of about 1.4 in the value.", "log₁₀ K of binding": {"ωB97M-V": 12.8, "PBE0-D3(BJ)": 15.8, "r²SCAN-D4": 13.3}, "agreement": "The 3 methods agree in sign, and span 3.0, or 23% of ωB97M-V's value. They share the structures and the model of the water, whose errors aren't in that spread."}, {"model": "with no outer waters", "equation": "[Cd(H₂O)₇]²⁺ + C₂H₄O₇P₂⁴⁻ ⇌ [Cd(C₂H₄O₇P₂)(H₂O)₄]²⁻ + 3 H₂O", "known_error": "Against 553 binding constants that were measured, or follow from measured constants, ωB97M-V's values with no outer waters were 9.3 powers of ten off on average (185% of their mean size), with a mean error of +9.3. The other methods' average misses were: PBE0-D3(BJ) 10.0, r²SCAN-D4 10.1, LC-ωPBE-D3(BJ) 10.4, CCSD(T) 9.1 (on 188). Between like-charged cases that differ only in the ion or the ligand, the 2741 changes were off by 121% of their measured mean size, and 93% of the 1754 of a power of ten or more had the right sign. Within one oxidation state, the 2708 changes were off by 120% of their measured mean size, and 93% of the 1736 of a power of ten or more had the right sign. The check of ωB97M-V, whose marks were 2 powers of ten, 50% and 85%, was missed. For the 172 with a ligand that we class, like this one, as binding by two donors, the mean error was +9.8, with a standard deviation of 4.6. For the 20 with this case's charges, the mean error was +22.1, with a standard deviation of 4.2. For the 25 with this ion, the mean error was +6.9, with a standard deviation of 4.5. For the 5 with this ligand, the mean error was +17.5, with a standard deviation of 4.3.", "log₁₀ K of binding": {"ωB97M-V": 26.4, "PBE0-D3(BJ)": 29.2, "r²SCAN-D4": 27.9, "LC-ωPBE-D3(BJ)": 28.7}, "agreement": "The 4 methods agree in sign, and span 2.8, or 11% of ωB97M-V's value. They share the structures and the model of the water, whose errors aren't in that spread.", "in_another_continuum": {"ωB97M-V in C-PCM": 42.2}}], "free_energy's_parts_kJ_per_mol": {"ωB97M-V energy in a vacuum": -3034.9, "ωB97M-V SMD solvation": 2898.3, "B3LYP-D4 nuclear motion, with spin and symmetry": -13.8, "total with no outer waters": -150.5, "ωB97M-V change to the model with outer waters": 77.3, "total with 12 outer waters": -73.2}, "species": [{"species": "[Cd(H₂O)₇]²⁺", "spin": "singlet", "coordination_number": 7, "shape": "capped trigonal prismatic", "bonds_to_the_centre": [{"donor": "H₂O", "B3LYP-D4_lengths_Å": [2.363, 2.377, 2.39, 2.394, 2.402, 2.414, 2.434], "ωB97M-V_bond_orders": [0.1, 0.1, 0.09, 0.09, 0.09, 0.09, 0.08]}], "ωB97M-V_charges_e": {"Cd": 1.61, "H₂O, on average": 0.06}, "most_positive_proton": {"on": "O", "ωB97M-V_charge_e": 0.429, "B3LYP-D4_bond_length_Å": 0.971}, "ωB97M-V_levels_eV": {"highest filled": -11.826, "lowest empty": 0.205}, "ωB97M-V_dipole_D": 5.0, "ωB97M-V_SMD_solvation_energy_kJ_per_mol": -905.4, "B3LYP-D4_zero_point_energy_kJ_per_mol": 440.9, "B3LYP-D4_symmetric_stretch_of_the_bonds_to_the_centre_cm⁻¹": 290, "symmetry_number": 2, "searched": {"relaxations by the learned potential": 264, "constitutions ranked by DFT": 12, "forms that DFT began to relax": 7}, "other_forms": [{"form": "[Cd(H₂O)₆]²⁺", "spin": "singlet", "shape": "octahedral", "donors": {"H₂O": 6}, "free_energy_above_it_with_no_outer_waters_kJ_per_mol": {"ωB97M-V": -4.4, "PBE0-D3(BJ)": -9.8, "r²SCAN-D4": -1.4, "LC-ωPBE-D3(BJ)": -11.4}}, {"form": "[Cd(H₂O)₅]²⁺", "spin": "singlet", "shape": "trigonal bipyramidal", "donors": {"H₂O": 5}, "free_energy_above_it_with_no_outer_waters_kJ_per_mol": {"ωB97M-V": 10.3, "PBE0-D3(BJ)": 2.7, "r²SCAN-D4": 17.3, "LC-ωPBE-D3(BJ)": -0.6}}], "forms_compared_with_outer_waters": {"about": "Each is from its own search, and as DFT left it. Their free energies are by ωB97M-V and the learned potential's vibrations, and are unsure by about 10 kJ/mol. ", "forms": [{"form": "[Cd(H₂O)₇]²⁺", "spin": "singlet", "shape": "capped trigonal prismatic", "donors": {"H₂O": 7}, "free_energy_kJ_per_mol": 0}, {"form": "[Cd(H₂O)₆]²⁺", "spin": "singlet", "shape": "octahedral", "donors": {"H₂O": 6}, "free_energy_kJ_per_mol": 0}]}, "its_clusters_with_outer_waters": [{"hydrogen_bonds_given_to_the_outer_waters": 13, "hydrogen_bonds_taken_from_them": 3, "ωB97M-V_charge_on_them_e": 0.59, "B3LYP-D4_bonds_to_the_centre_Å": {"H₂O": [2.393, 2.398, 2.408, 2.408, 2.417, 2.456, 2.457]}, "ωB97M-V_chemical_potential_less_that_with_no_outer_waters_kJ_per_mol": -9.7}, {"hydrogen_bonds_given_to_the_outer_waters": 14, "hydrogen_bonds_taken_from_them": 4, "ωB97M-V_charge_on_them_e": 0.58, "B3LYP-D4_bonds_to_the_centre_Å": {"H₂O": [2.386, 2.4, 2.403, 2.42, 2.434, 2.437, 2.493]}, "ωB97M-V_chemical_potential_less_that_with_no_outer_waters_kJ_per_mol": -15.1}]}, {"species": "C₂H₄O₇P₂⁴⁻", "spin": "singlet", "the_ligands'_movable_protons_are_on": {"alcohol O": 1}, "most_positive_proton": {"on": "O", "ωB97M-V_charge_e": 0.375, "B3LYP-D4_bond_length_Å": 0.977}, "ωB97M-V_most_negative_donor's_charge_e": -1.23, "ωB97M-V_levels_eV": {"highest filled": -8.536, "lowest empty": 1.24}, "ωB97M-V_dipole_D": 9.44, "ωB97M-V_SMD_solvation_energy_kJ_per_mol": -3119.6, "B3LYP-D4_zero_point_energy_kJ_per_mol": 216.3, "symmetry_number": 1, "searched": {"relaxations by the learned potential": 264, "constitutions ranked by DFT": 2, "forms that DFT began to relax": 5}, "its_clusters_with_outer_waters": [{"hydrogen_bonds_given_to_the_outer_waters": 0, "hydrogen_bonds_taken_from_them": 15, "ωB97M-V_charge_on_them_e": -1.2, "ωB97M-V_chemical_potential_less_that_with_no_outer_waters_kJ_per_mol": -110.8}, {"hydrogen_bonds_given_to_the_outer_waters": 0, "hydrogen_bonds_taken_from_them": 14, "ωB97M-V_charge_on_them_e": -1.15, "ωB97M-V_chemical_potential_less_that_with_no_outer_waters_kJ_per_mol": -105.7}, {"hydrogen_bonds_given_to_the_outer_waters": 0, "hydrogen_bonds_taken_from_them": 15, "ωB97M-V_charge_on_them_e": -1.21, "ωB97M-V_chemical_potential_less_that_with_no_outer_waters_kJ_per_mol": -111.9}]}, {"species": "[Cd(C₂H₄O₇P₂)(H₂O)₄]²⁻", "spin": "singlet", "coordination_number": 6, "shape": "distorted octahedral", "opposite_each_other": ["H₂O and H₂O", "H₂O and phosphoryl O of C₂H₄O₇P₂", "H₂O and phosphoryl O of C₂H₄O₇P₂"], "bonds_to_the_centre": [{"donor": "phosphoryl O of C₂H₄O₇P₂", "B3LYP-D4_lengths_Å": [2.241, 2.308], "ωB97M-V_bond_orders": [0.14, 0.11]}, {"donor": "H₂O", "B3LYP-D4_lengths_Å": [2.34, 2.353, 2.355, 2.45], "ωB97M-V_bond_orders": [0.11, 0.11, 0.11, 0.08]}], "ωB97M-V_charges_e": {"Cd": 1.57, "C₂H₄O₇P₂": -3.52, "H₂O, on average": -0.01}, "the_ligands'_movable_protons_are_on": {"alcohol O": 1}, "most_positive_proton": {"on": "O", "ωB97M-V_charge_e": 0.431, "B3LYP-D4_bond_length_Å": 0.972}, "ωB97M-V_levels_eV": {"highest filled": -9.085, "lowest empty": 0.599}, "ωB97M-V_dipole_D": 30.05, "ωB97M-V_SMD_solvation_energy_kJ_per_mol": -1034.4, "B3LYP-D4_zero_point_energy_kJ_per_mol": 476.9, "symmetry_number": 2, "searched": {"relaxations by the learned potential": 924, "constitutions ranked by DFT": 84, "forms that DFT began to relax": 20}, "other_forms": [{"form": "[Cd(C₂H₅O₇P₂)(OH)(H₂O)₂]²⁻", "spin": "singlet", "shape": "trigonal bipyramidal", "donors": {"phosphoryl O of C₂H₅O₇P₂": 2, "H₂O": 2, "OH": 1}, "the_ligands'_movable_protons_are_on": {"phosphoryl O": 1, "alcohol O": 1}, "free_energy_above_it_with_no_outer_waters_kJ_per_mol": {"ωB97M-V": 2.2, "PBE0-D3(BJ)": -3.7, "r²SCAN-D4": 5.4, "LC-ωPBE-D3(BJ)": -3.8}}, {"form": "[Cd(C₂H₄O₇P₂)(H₂O)₃]²⁻", "spin": "singlet", "shape": "trigonal bipyramidal", "donors": {"phosphoryl O of C₂H₄O₇P₂": 2, "H₂O": 3}, "the_ligands'_movable_protons_are_on": {"alcohol O": 1}, "free_energy_above_it_with_no_outer_waters_kJ_per_mol": {"ωB97M-V": 2.3, "PBE0-D3(BJ)": -0.4, "r²SCAN-D4": 5.6, "LC-ωPBE-D3(BJ)": -2.3}}], "B3LYP-D4_harmonic_wavenumbers_cm⁻¹": "33 41 43 58 63 67 74 80 103 106 140 153 185 201 216 224 228 242 248 260 269 273 280 297 297 313 323 351 406 409 421 424 445 447 472 476 506 511 529 534 542 566 569 626 632 785 900 924 966 1002 1011 1025 1051 1063 1074 1095 1098 1136 1322 1373 1436 1443 1573 1574 1581 1597 2747 2814 3030 3110 3132 3587 3609 3749 3806 3806 3808 3825", "B3LYP-D4_atoms_Å": "Cd 0.000 0.000 0.000; O 1.596 -1.120 1.106; P 2.546 -2.009 0.267; O 3.060 -1.239 -0.957; O 3.647 -2.619 1.127; C 1.604 -3.514 -0.343; C 2.254 -4.035 -1.632; O 1.734 -4.526 0.687; P -0.221 -3.232 -0.607; O -0.321 -1.861 -1.327; O -0.749 -4.365 -1.470; O -0.886 -3.177 0.778; H 1.844 -5.024 -1.881; H 2.067 -3.360 -2.479; H 3.345 -4.134 -1.507; O -0.155 2.113 0.992; O 1.648 0.869 -1.440; O -1.566 -0.824 1.551; O -1.771 0.441 -1.634; H 2.574 -4.322 1.143; H -1.047 2.298 1.331; H 0.021 2.819 0.348; H 2.270 0.069 -1.340; H 1.331 0.844 -2.356; H -1.384 -1.797 1.301; H -2.472 -0.640 1.260; H -2.645 0.512 -1.217; H -1.668 -0.509 -1.855", "its_clusters_with_outer_waters": [{"hydrogen_bonds_given_to_the_outer_waters": 3, "hydrogen_bonds_taken_from_them": 13, "ωB97M-V_charge_on_them_e": -0.71, "B3LYP-D4_bonds_to_the_centre_Å": {"phosphoryl O of C₂H₄O₇P₂": [2.283, 2.307], "H₂O": [2.305, 2.355, 2.403, 2.406]}, "ωB97M-V_chemical_potential_less_that_with_no_outer_waters_kJ_per_mol": -71.7}], "the_first_cluster's_B3LYP-D4_atoms_Å": "Cd 0.000 0.000 0.000; O 1.676 -0.748 1.359; P 2.738 -1.722 0.812; O 3.271 -1.229 -0.540; O 3.832 -1.982 1.848; C 1.968 -3.407 0.582; C 2.794 -4.223 -0.419; O 2.010 -4.052 1.877; P 0.179 -3.344 0.064; O 0.058 -2.128 -0.890; O -0.150 -4.638 -0.667; O -0.678 -3.128 1.319; H 2.457 -5.268 -0.408; H 2.687 -3.834 -1.439; H 3.860 -4.196 -0.147; O -0.355 1.896 1.261; O 1.901 0.941 -1.135; O -2.000 -0.841 1.034; O -1.266 0.768 -1.831; H 2.833 -3.753 2.306; H -0.523 1.601 2.195; H 0.509 2.374 1.255; H 2.529 0.169 -1.002; H 1.785 1.042 -2.092; H -1.647 -1.763 1.183; H -2.673 -0.936 0.342; H -2.031 1.283 -1.531; H -1.640 -0.058 -2.233; O -0.842 -4.485 -3.300; H -0.567 -4.556 -2.351; H -1.240 -3.597 -3.350; O 5.586 -2.020 -1.638; H 6.055 -1.209 -1.885; H 4.728 -1.709 -1.241; O 2.152 2.899 0.807; H 2.206 3.796 0.442; H 2.185 2.300 0.026; O 5.306 0.198 2.552; H 6.202 -0.015 2.252; H 4.768 -0.594 2.295; O -0.958 -6.759 0.803; H -0.668 -6.015 0.212; H -1.458 -6.286 1.505; O 6.256 -2.942 0.954; H 5.392 -2.642 1.325; H 6.183 -2.671 0.014; O 1.866 -1.838 -2.948; H 1.104 -2.007 -2.349; H 2.558 -1.641 -2.287; O -0.888 0.912 3.741; H -1.850 0.855 3.839; H -0.577 -0.029 3.670; O 0.229 -1.554 3.457; H 0.887 -1.203 2.803; H -0.236 -2.204 2.887; O -1.904 -1.756 -2.647; H -2.757 -2.040 -2.284; H -1.231 -1.996 -1.953; O 1.549 -6.810 2.056; H 0.664 -6.879 1.630; H 1.761 -5.853 1.987; O -2.060 -4.979 2.672; H -2.996 -4.765 2.549; H -1.566 -4.275 2.170"}], "run_times": ["a search by a learned potential (OrbMol-v2, with a cheap continuum), with single points by B3LYP-D4 in C-PCM water in PySCF, 2 runs (3 to 25 atoms): 18 to 315 s each on 8 vCPUs (AMD EPYC).", "relaxation of the likeliest forms by B3LYP-D4 in C-PCM water, in PySCF, 4 runs (15 to 25 atoms): 116 to 539 s each on 8 vCPUs (AMD EPYC, Intel Xeon).", "a search by a learned potential (OrbMol-v2, with a cheap continuum), with single points and forces by B3LYP-D4 in C-PCM water in PySCF (25 atoms): 228 s on 8 vCPUs (Intel Xeon).", "relaxation of the likeliest forms by B3LYP-D4 in C-PCM water, in PySCF (3 atoms): 17 s on 4 vCPUs (AMD EPYC).", "vibrations by B3LYP-D4 in C-PCM water, in PySCF (3 atoms): 5 s on 4 vCPUs (AMD EPYC).", "def2-TZVPD single points in PySCF, in four functionals in SMD water, and in ωB97M-V also in C-PCM and a vacuum, 9 runs (3 to 22 atoms): 11 to 931 s each on 4 vCPUs (AMD EPYC, Intel Xeon).", "vibrations by B3LYP-D4 in C-PCM water, in PySCF, 7 runs (15 to 25 atoms): 158 to 1,910 s each on 16 vCPUs (AMD EPYC, Intel Xeon).", "a search of outer waters by a learned potential (OrbMol-v2, with a cheap continuum), 9 runs (51 to 67 atoms): 699 to 1,682 s each on 32 vCPUs (AMD EPYC, Intel Xeon).", "relaxation with outer waters by B3LYP-D4 in C-PCM water, in PySCF, 7 runs (51 to 58 atoms): 500 to 1,481 s each on 16 vCPUs (AMD EPYC, Intel Xeon).", "def2-TZVPD single points in PySCF, in three functionals in SMD water, 6 runs (51 to 64 atoms): 578 to 1,485 s each on 32 vCPUs (AMD EPYC, Intel Xeon).", "def2-TZVPD single points in PySCF, in three functionals in SMD water, 2 runs (55 atoms): 931 to 1,082 s each on 16 vCPUs (AMD EPYC).", "vibrations with outer waters by B3LYP-D4 in C-PCM water, in PySCF, 15 runs (51 to 64 atoms): 1,850 to 3,541 s each on 32 vCPUs (AMD EPYC, Intel Xeon).", "a search by a learned potential (OrbMol-v2, with a cheap continuum), with single points by B3LYP-D4 in C-PCM water in PySCF, 2 runs (15 to 28 atoms): 89 to 462 s each on 16 vCPUs (AMD EPYC, Intel Xeon).", "relaxation of the likeliest forms by B3LYP-D4 in C-PCM water, in PySCF, 3 runs (25 to 31 atoms): 702 to 1,339 s each on 16 vCPUs (AMD EPYC).", "a search by a learned potential (OrbMol-v2, with a cheap continuum), with single points and forces by B3LYP-D4 in C-PCM water in PySCF, 2 runs (25 to 34 atoms): 1,068 to 1,136 s each on 16 vCPUs (AMD EPYC, Intel Xeon).", "def2-TZVPD single points in PySCF, in four functionals in SMD water, and in ωB97M-V also in C-PCM and a vacuum, 8 runs (22 to 28 atoms): 561 to 1,039 s each on 8 vCPUs (AMD EPYC, Intel Xeon).", "vibrations by B3LYP-D4 in C-PCM water, in PySCF (28 atoms): 1,007 s on 32 vCPUs (Intel Xeon).", "a search for forms with more bound waters by a learned potential (OrbMol-v2, with a cheap continuum), with single points by B3LYP-D4 in C-PCM water in PySCF (31 atoms): 169 s on 8 vCPUs (AMD EPYC).", "relaxation with outer waters by B3LYP-D4 in C-PCM water, in PySCF, 2 runs (64 to 67 atoms): 1,137 to 1,793 s each on 32 vCPUs (AMD EPYC, Intel Xeon).", "def2-TZVPD single points in PySCF, in three functionals in SMD water (67 atoms): 1,193 s on 60 vCPUs (Intel Xeon)."]}